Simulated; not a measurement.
{"formula": "Na2S2", "space_group": "P6_3/mmc", "property": "relaxed structure and ground state", "method": {"name": "revPBE+D3", "program": "dft", "in_general": "The crystal is relaxed with density functional theory in a plane-wave PAW code, using revPBE+D3, with spin. That is revPBE, a GGA functional, with the D3(BJ) correction for dispersion forces. DFT starts from a learned potential's guess (PET-MAD or PET-OMat) where that lies near the starting structure, and from the starting structure too where the guess goes far. A few collinear magnetic orders are tried wherever a moment survives, and the relaxation keeps the starting symmetry unless such an order lowers it. All this is at 0 K, for perfectly ordered crystals, without zero-point energy, spin–orbit coupling or a Hubbard U.", "caveats": ["This is β-Na₂S₂, one of its two hexagonal forms."]}, "notes": ["Its formula, as written here, counts as 2 formula units."], "values": {"volume_Å3_per_atom": 20.8, "density_g_per_cm3": 2.2, "formation_energy_eV_per_atom": -0.961, "band_gap_eV": 1.38, "least_direct_gap_eV": 1.38, "magnetic_order": "none"}, "structure": {"cell": {"a": 4.414, "c": 9.861}, "sites": [["Na", "2a", 0, 0, 0], ["Na", "2c", "1/3", "2/3", 0.25], ["S", "4f", "1/3", "2/3", 0.64]], "relaxed_in": "revPBE+D3", "starting_structure": "a calculated one from the Materials Project", "before_relaxation": {"space_group": "P6_3/mmc", "cell": {"a": 4.452, "c": 10.176}, "sites": [["Na", "2a", 0, 0, 0], ["Na", "2c", "1/3", "2/3", 0.25], ["S", "4f", "1/3", "2/3", 0.6442]]}}, "notes_on_the_results": {"notes": ["Relaxed Na₂S₂ (its formula unit is taken as NaS): space group P6_3/mmc, 8 atoms in the primitive cell, 20.80 Å³ per atom, 2.20 g/cm³", "Neighbours: Na1 has 6 S at 2.90 Å [NaS₆ octahedron, angles 81 to 99°]. Na2 has 6 S at 2.77 Å. S has 1 S at 2.17 Å and 6 Na (3 at 2.77 and 3 at 2.90 Å). The shortest Na–Na distance is 3.55 Å.", "Formation energy: −0.961 eV per atom, from bcc Na (space group Im-3m) and orthorhombic S₈ (space group Fddd).", "Magnetism: no moments survive from a start with parallel spins.", "Band gap (revPBE+D3): 1.38 eV, direct, at Γ."]}, "run_times": {"this_calculation": ["revPBE+D3 single point, 2 runs (8 atoms): 3 s (75 k-points, spin-polarised) and 11 s (324 k-points) on 4 vCPUs.", "revPBE+D3 relaxation (8 atoms, 75 k-points, 6 steps): 4 s on 4 vCPUs (AMD EPYC).", "revPBE+D3 single point with band energies, 2 runs (8 atoms, 75 k-points): 3 s (bands at 60 k-points) and 5 s (bands at 3 k-points) on 4 vCPUs.", "s-dftd3, D3 dispersion energies at several volumes (8 atoms): 1 s on 4 vCPUs (Intel Xeon).", "Together these used 1.8 vCPU-minutes."]}}